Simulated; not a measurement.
{"material": "amorphous SiO₂/largely crystalline HfO₂ with an oxide layer of 75% Mg and 25% Zr", "family": "dipole layers between amorphous silica and largely crystalline hafnia", "design": {"dopant": "Zr", "codopant": "Mg", "share": 75}, "added_cations_1e14_per_cm2": {"Mg": 5.44, "Zr": 1.81}, "method": "Learned potentials made this structure. NEP89 quenched the two films, and PET-MAD relaxed them, and then, with every mass set to 25 u, melted the middle of the stack at 5000 K, held it at 3200 K for 4.5 ps, cooled it to 1400 K in 9 ps and then to 100 K, and relaxed it. r²SCAN at 500 eV (PAW, Γ point, dipole correction) then relaxed it for up to 12 steps, towards 0.12 eV/Å. Atoms tagged 0 stayed where the potentials put them, and those tagged 2 moved as one body. The undoped stacks' and crystalline oxides' values were calculated beforehand in the DFT code, with the same PAW files. A threshold shift is the vacuum step of a blank, which is the same stack with a layer of HfO₂, less this stack's.", "check_against_measurements": "This method missed its check: for six elements, differences between mean shifts were 0.32 V off, where 0.25 was allowed and predicting no change gives 0.44. That supports a large change's direction, and not its size. The other quantities are unchecked. No measured shift was compared for Zr.", "limits": "There is no silicon channel, gate metal or fixed charge, and the layer was put at the interface by hand. The potentials have no explicit long-range electrostatics. PET-MAD's energies favour large dipoles more than r²SCAN's do, so it probably exaggerates differences between layers. The slab's free faces can set its gap. The melt's height is fixed by an assumed volume for each oxide, which the added thickness mostly repeats.", "note": "This is one small glass. Its step scatters from glass to glass by 0.6 to 1.2 V, depending on the layer, so only the mean of many is a prediction. A state's shares are as the DFT code divides it among the atoms, and another division would give other shares.", "zero_of_the_shifts": "The blank only adds HfO₂ to HfO₂, which should shift nothing, yet its vacuum step lies 0.26 ± 0.05 V from that of the stack with no layer, for an unknown cause. So the zero of these shifts is unsure by about that much, and those from the blank were mostly more negative than the measured ones. This layer's mean shift is negative from the blank and positive from the stack with no layer, so the calculation doesn't show which way it moves a threshold.", "threshold_shift_of_all_cells_V": {"mean": -0.155, "standard_error": 0.074, "cells": 128, "mean_from_the_stack_with_no_layer": 0.11}, "r2SCAN": {"vacuum_step_hafnia_less_silica_eV": 0.545, "slab_gap_eV": 3.366, "highest_filled_state_shares": {"O": 0.96, "Si": 0.0, "Hf": 0.04, "Mg": 0.0, "Zr": 0.0}, "lowest_empty_state_shares": {"O": 0.44, "Si": 0.07, "Hf": 0.04, "Mg": 0.03, "Zr": 0.43}, "threshold_shift_V": -1.279, "largest_force_left_eV_per_angstrom": 0.06, "dopants": {"Mg": {"effective_coordination_number": 4.4, "oxygen_bond_angstrom": 2.058, "share_of_its_oxygens_on_Si": 0.68, "share_of_its_oxygens_on_Hf": 0.45}, "Zr": {"effective_coordination_number": 4.36, "oxygen_bond_angstrom": 2.045, "share_of_its_oxygens_on_Si": 0.45, "share_of_its_oxygens_on_Hf": 0.55}}, "Si_O_Si_bridges": 41, "oxygens_on_one_Si": 15, "O_O_bonds": 0}, "structure_from_the_learned_potentials": {"cell_angstrom": [10.5, 10.5, 29.0], "elements": "O O Si O O O O O O O Si O O O Si Si O O Si Si O O Si Si O O Si O Si Si O Si Si Si Si Si O Si Si O Si O Si O O O O O Si O O O O O O Si O O O O O O O Si O O Si O O O O O O Hf Hf Hf O O O Hf O O O O O Hf O O O Hf Hf Hf O O O Hf O O O O O Hf O O O O O O O Hf O O O O Hf O Hf O O Hf Hf O O O Hf O O O O O Hf O Hf Hf Hf Hf O Hf O O O Hf O Hf Mg Mg O O Mg O O O Mg Zr O O Mg Mg O Zr O O", "tags": "101000101101001011110110100000111000111111111010111100001000001000010111221122212111221111121222212112122121221211111212211122222221111211122221111111111111111111", "positions_angstrom": [[8.653, 8.824, 10.387], [10.096, 2.97, 6.406], [1.644, 0.655, 11.547], [10.276, 7.886, 8.529], [8.275, 9.634, 7.886], [0.673, 5.413, 7.648], [10.495, 4.285, 11.488], [6.567, 9.819, 5.741], [1.309, 6.093, 9.966], [1.059, 10.151, 12.705], [7.968, 6.648, 6.755], [8.922, 5.598, 17.856], [10.433, 0.871, 7.95], [6.603, 4.826, 8.747], [6.097, 6.732, 12.443], [10.237, 1.318, 6.396], [1.407, 3.174, 13.736], [10.151, 0.989, 14.69], [7.26, 2.268, 11.75], [1.717, 6.452, 11.492], [8.426, 7.992, 5.899], [3.181, 0.966, 11.069], [6.432, 3.576, 14.487], [3.906, 7.888, 8.305], [3.17, 7.14, 11.438], [9.047, 0.356, 5.771], [1.273, 0.52, 8.782], [5.052, 3.951, 6.925], [8.095, 9.594, 6.273], [8.754, 8.41, 8.838], [6.311, 3.043, 10.664], [4.114, 8.426, 11.264], [3.142, 2.313, 10.066], [2.573, 0.771, 6.242], [4.541, 2.48, 7.376], [5.128, 10.182, 6.406], [3.708, 9.369, 12.509], [10.44, 10.078, 13.977], [0.899, 7.293, 15.061], [7.654, 7.032, 12.701], [6.666, 4.607, 10.346], [5.718, 8.13, 11.558], [1.437, 3.583, 12.141], [2.791, 3.52, 11.079], [0.434, 7.341, 11.94], [2.347, 10.496, 7.677], [8.731, 2.336, 11.008], [4.578, 6.407, 8.156], [9.379, 3.712, 10.427], [8.018, 10.387, 16.205], [5.819, 5.542, 11.353], [8.258, 4.899, 10.725], [7.896, 7.128, 8.324], [5.435, 1.147, 7.088], [3.135, 2.264, 6.58], [9.962, 4.317, 7.368], [10.016, 9.166, 17.829], [4.354, 2.448, 8.983], [2.32, 7.533, 8.066], [6.473, 6.124, 6.398], [8.878, 5.3, 6.645], [1.109, 0.936, 5.561], [4.041, 8.751, 9.692], [0.96, 6.769, 8.542], [9.624, 3.639, 8.815], [4.681, 8.892, 7.291], [5.628, 5.337, 7.548], [1.816, 1.998, 9.177], [3.78, 10.468, 5.482], [8.046, 7.515, 16.389], [9.05, 9.702, 13.162], [1.03, 10.237, 10.216], [5.823, 5.629, 21.507], [7.077, 2.127, 23.089], [8.621, 3.588, 18.144], [5.602, 2.224, 19.212], [8.546, 5.631, 21.694], [5.823, 2.128, 21.507], [5.785, 0.378, 23.464], [4.065, 8.649, 14.321], [5.784, 7.384, 23.463], [2.221, 1.622, 16.322], [10.075, 1.951, 17.678], [1.973, 5.226, 12.546], [0.531, 3.88, 23.455], [9.662, 7.38, 21.982], [1.919, 0.664, 19.011], [10.042, 7.579, 19.84], [4.021, 5.712, 17.807], [3.3, 10.498, 17.49], [8.831, 0.313, 18.052], [7.08, 9.126, 23.089], [0.761, 6.678, 16.566], [3.298, 2.13, 21.703], [5.826, 9.125, 21.505], [9.66, 3.88, 21.981], [0.531, 0.379, 23.456], [7.536, 9.375, 18.714], [8.547, 9.129, 21.695], [4.516, 3.808, 19.905], [6.671, 4.124, 18.561], [4.41, 7.382, 21.993], [6.703, 2.118, 15.185], [8.227, 7.378, 23.512], [2.972, 3.88, 23.515], [4.465, 7.392, 19.922], [5.784, 3.882, 23.464], [2.391, 8.827, 18.273], [8.225, 3.88, 23.507], [1.822, 9.128, 23.088], [1.611, 3.878, 18.584], [0.53, 7.379, 23.456], [5.069, 9.309, 17.499], [6.808, 7.047, 19.055], [5.369, 5.592, 19.284], [2.415, 4.36, 15.875], [0.771, 2.25, 19.38], [0.574, 5.624, 21.499], [6.041, 9.454, 14.544], [1.824, 5.627, 23.087], [7.079, 5.63, 23.088], [7.17, 3.294, 13.021], [4.837, 0.327, 19.798], [7.506, 1.771, 18.572], [9.661, 0.38, 21.983], [3.295, 9.132, 21.703], [2.971, 0.38, 23.518], [3.296, 5.631, 21.701], [0.57, 2.128, 21.501], [8.227, 0.378, 23.51], [4.412, 0.38, 21.994], [9.942, 0.406, 19.842], [8.652, 7.553, 18.416], [0.827, 9.251, 19.359], [5.648, 8.928, 19.384], [4.412, 3.882, 21.992], [10.192, 6.369, 14.326], [2.136, 5.402, 17.504], [4.539, 1.816, 17.588], [0.572, 9.125, 21.501], [8.544, 2.129, 21.695], [1.824, 2.129, 23.087], [2.97, 7.38, 23.516], [8.864, 5.77, 15.807], [3.381, 5.278, 14.17], [6.685, 8.924, 16.456], [9.625, 3.571, 19.797], [2.477, 7.171, 14.575], [9.405, 6.12, 12.446], [0.455, 8.858, 14.888], [7.279, 4.82, 15.094], [5.011, 6.725, 13.658], [10.306, 9.058, 11.39], [7.431, 0.439, 14.457], [4.826, 3.822, 14.58], [6.998, 0.75, 12.261], [7.467, 9.145, 11.933], [3.808, 2.879, 16.106], [0.866, 2.019, 11.681], [0.736, 2.618, 15.547], [3.281, 9.82, 15.572], [9.689, 3.89, 16.162]]}, "structure_after_r2SCAN": {"cell_angstrom": [10.5, 10.5, 29.0], "elements": "O O Si O O O O O O O Si O O O Si Si O O Si Si O O Si Si O O Si O Si Si O Si Si Si Si Si O Si Si O Si O Si O O O O O Si O O O O O O Si O O O O O O O Si O O Si O O O O O O Hf Hf Hf O O O Hf O O O O O Hf O O O Hf Hf Hf O O O Hf O O O O O Hf O O O O O O O Hf O O O O Hf O Hf O O Hf Hf O O O Hf O O O O O Hf O Hf Hf Hf Hf O Hf O O O Hf O Hf Mg Mg O O Mg O O O Mg Zr O O Mg Mg O Zr O O", "tags": "101000101101001011110110100000111000111111111010111100001000001000010111221122212111221111121222212112122121221211111212211122222221111211122221111111111111111111", "positions_angstrom": [[8.673, 8.802, 10.384], [10.096, 2.97, 6.406], [1.735, 0.585, 11.536], [10.276, 7.886, 8.529], [8.275, 9.634, 7.886], [0.673, 5.413, 7.648], [10.568, 4.195, 11.486], [6.567, 9.819, 5.741], [1.345, 6.061, 9.937], [1.254, 10.019, 12.66], [7.968, 6.648, 6.755], [9.241, 5.386, 17.708], [10.433, 0.871, 7.95], [6.603, 4.826, 8.747], [6.229, 6.586, 12.395], [10.237, 1.318, 6.396], [1.685, 3.118, 13.703], [10.512, 0.876, 14.657], [7.38, 2.079, 11.622], [1.786, 6.424, 11.46], [8.426, 7.992, 5.899], [3.248, 0.903, 11.007], [6.655, 3.451, 14.4], [3.906, 7.888, 8.305], [3.248, 7.087, 11.393], [9.047, 0.356, 5.771], [1.273, 0.52, 8.782], [5.052, 3.951, 6.925], [8.095, 9.594, 6.273], [8.754, 8.41, 8.838], [6.436, 2.886, 10.551], [4.236, 8.339, 11.239], [3.163, 2.27, 10.056], [2.573, 0.771, 6.242], [4.541, 2.48, 7.376], [5.128, 10.182, 6.406], [3.925, 9.301, 12.484], [10.667, 9.953, 13.955], [1.137, 7.15, 15.0], [7.785, 6.934, 12.617], [6.735, 4.476, 10.32], [5.825, 7.942, 11.458], [1.546, 3.535, 12.137], [2.869, 3.48, 11.06], [0.505, 7.32, 11.887], [2.347, 10.496, 7.677], [8.86, 2.198, 10.918], [4.578, 6.407, 8.156], [9.454, 3.626, 10.429], [8.357, 10.24, 15.988], [5.893, 5.35, 11.381], [8.311, 4.781, 10.72], [7.896, 7.128, 8.324], [5.435, 1.147, 7.088], [3.135, 2.264, 6.58], [9.962, 4.317, 7.368], [10.412, 8.962, 17.636], [4.354, 2.448, 8.983], [2.32, 7.533, 8.066], [6.473, 6.124, 6.398], [8.878, 5.3, 6.645], [1.109, 0.936, 5.561], [4.094, 8.735, 9.686], [0.96, 6.769, 8.542], [9.624, 3.639, 8.815], [4.681, 8.892, 7.291], [5.628, 5.337, 7.548], [1.819, 1.995, 9.175], [3.78, 10.468, 5.482], [8.401, 7.326, 16.227], [9.256, 9.662, 13.122], [1.056, 10.216, 10.193], [6.238, 5.381, 21.302], [7.493, 1.879, 22.884], [8.999, 3.365, 17.984], [6.027, 1.996, 19.048], [8.961, 5.383, 21.489], [6.239, 1.879, 21.302], [6.201, 0.13, 23.258], [4.317, 8.542, 14.276], [6.199, 7.136, 23.258], [2.588, 1.518, 16.285], [10.492, 1.748, 17.492], [2.04, 5.191, 12.486], [0.946, 3.631, 23.25], [10.078, 7.131, 21.777], [2.326, 0.428, 18.882], [10.464, 7.334, 19.626], [4.406, 5.415, 17.625], [3.711, 10.332, 17.409], [9.236, 0.098, 17.85], [7.495, 8.878, 22.884], [1.021, 6.507, 16.491], [3.714, 1.882, 21.498], [6.242, 8.876, 21.3], [10.076, 3.631, 21.776], [0.947, 0.13, 23.251], [7.915, 9.168, 18.467], [8.963, 8.88, 21.49], [4.926, 3.57, 19.71], [7.051, 3.884, 18.36], [4.825, 7.134, 21.788], [6.975, 2.053, 15.196], [8.643, 7.129, 23.307], [3.388, 3.631, 23.31], [4.855, 7.144, 19.707], [6.2, 3.633, 23.259], [2.792, 8.586, 18.106], [8.64, 3.631, 23.302], [2.238, 8.88, 22.884], [2.009, 3.675, 18.412], [0.946, 7.131, 23.251], [5.439, 9.052, 17.279], [7.212, 6.836, 18.918], [5.776, 5.354, 19.107], [2.672, 4.261, 15.806], [1.174, 2.028, 19.202], [0.989, 5.375, 21.294], [6.337, 9.338, 14.34], [2.239, 5.379, 22.882], [7.495, 5.381, 22.883], [7.31, 3.048, 12.926], [5.21, 0.075, 19.567], [7.924, 1.549, 18.408], [10.076, 0.132, 21.778], [3.711, 8.884, 21.498], [3.387, 0.132, 23.313], [3.712, 5.383, 21.496], [0.986, 1.879, 21.296], [8.642, 0.13, 23.305], [4.827, 0.132, 21.789], [10.336, 0.185, 19.632], [9.045, 7.348, 18.242], [1.222, 9.021, 19.172], [6.044, 8.676, 19.181], [4.828, 3.633, 21.787], [10.456, 6.214, 14.235], [2.479, 5.288, 17.449], [4.952, 1.613, 17.431], [0.988, 8.876, 21.296], [8.959, 1.88, 21.49], [2.24, 1.88, 22.882], [3.386, 7.131, 23.311], [9.152, 5.555, 15.68], [3.559, 5.137, 14.117], [7.076, 8.741, 16.249], [10.043, 3.341, 19.611], [2.704, 7.064, 14.498], [9.545, 6.051, 12.422], [0.646, 8.697, 14.822], [7.55, 4.722, 14.854], [5.189, 6.6, 13.634], [10.338, 9.039, 11.379], [7.652, 0.408, 14.34], [5.062, 3.71, 14.509], [7.125, 0.567, 12.121], [7.524, 9.009, 11.997], [4.124, 2.827, 16.124], [0.964, 1.947, 11.714], [1.079, 2.474, 15.532], [3.53, 9.728, 15.475], [9.908, 3.664, 16.008]]}, "run_times": ["melt and quench of 2 cells with the learned potential PET-MAD, 64 runs (162 atoms): 2,016 to 4,498 s each on 4 vCPUs (AMD EPYC, Intel Xeon).", "r²SCAN relaxation, 128 runs (162 atoms): 100 to 1,011 s each on 16 vCPUs (AMD EPYC, Intel Xeon).", "HSE06 single point, 4 runs (162 atoms): 415 to 846 s each on 16 vCPUs (AMD EPYC, Intel Xeon)."]}